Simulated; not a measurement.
{"formula": "K3Tl5Br8", "space_group": "R-3m", "property": "lattice thermal conductivity", "of": {"temperature_K": 300}, "method": {"name": "the phonons' Boltzmann equation with three-phonon, four-phonon and isotope scattering, and wave-like tunnelling between branches, on forces from r²SCAN+rVV10", "program": "The DFT code, phono3py 4.13 and FourPhonon 1.3, with our own scripts for the force constants", "known_error": "In our tests near 300 K, some in PBEsol, crystals that were too anharmonic for this method or had imaginary modes came out at 0.3 to 4 times the measured value."}, "notes": ["The crystal is taken as perfectly ordered, and any mixing of its elements on one kind of site, as in a solid solution, would usually lower the conductivity, and greatly if their masses differ widely.", "An element's sites are numbered in the order in which the structure lists them.", "Wavevectors q are in the reciprocal axes of the conventional cell.", "The vibrations are calculated without spin–orbit coupling, which can shift them with such heavy atoms.", "The remaining notes are on the crystal's structure and ground state.", "Without spin–orbit coupling, the gap in r²SCAN+rVV10 of a halide of Tl or Pb is typically about 10% too narrow.", "With spin–orbit coupling a gap in r²SCAN+rVV10 is usually too narrow, so it needn't be nearer the real one than the gap without."], "caution": "Some of these results are doubtful; see the notes after them.", "values": {"conductivity_W_per_m_K": null}, "structure": {"cell": {"a": 9.285, "c": 22.937}, "sites": [["K", "9d", 0.5, 0, 0.5], ["Tl", "3a", 0, 0, 0], ["Tl", "3b", 0, 0, 0.5], ["Tl", "9e", 0.5, 0, 0], ["Br", "6c", 0, 0, 0.2478], ["Br", "18h", 0.165, 0.835, 0.085]], "relaxed_in": "r²SCAN+rVV10", "starting_structure": "a calculated one from the Alexandria database"}, "ground_state": {"method": "r²SCAN+rVV10", "program": "dft", "energy_above_hull_meV_per_atom": 23, "magnetic_order": "none"}, "notes_on_the_results": {"notes": ["The conductivity isn't settled, since in displacements as large as thermal motion's at 300 K the cubic forces are 37.5% of the harmonic ones, and we trust force constants of the lattice at rest only up to 30%. The fitted force constants give no imaginary phonon.", "Its phonons' widths are on average 9.8% of their frequencies, where we trust this perturbation theory only up to 8%. The solution itself came to 0.77 W/(m K), as a mean over directions. That and the figures below may be far off, and count as no values. In our tests, crystals that were too anharmonic mostly came out at 0.4 to 0.9 times their measured conductivities, but CuI at 4 times. The force constants were fitted to the forces in 84 randomly displaced supercells, with Born charges found by perturbation theory with r²SCAN.", "By direction, the solution came to 0.73 W/(m K) in the plane of a and b, and 0.86 along c.", "The heat capacity is 1.15 MJ/(m³ K). In displacements as large as classical thermal motion's, the cubic forces are 38% of the harmonic ones. The strongest bonds set that figure, which says little of a loosely held atom. Over all the modes, most of which carry little heat, the phonons' widths are on average 9.8% of their frequencies. Four-phonon collisions make 16% of the scattering of those that carry the heat.", "Half of the heat is carried by phonons below 21 cm⁻¹, and nine tenths below 44, in a spectrum that reaches 152 and whose widest gap runs from 111 to 120. Half is carried by free paths of over 7.4 nm, in modes that hold 3.0% of the heat capacity. Half is carried by phonons that are faster than 1.4 km/s, and half by those that live longer than 5.1 ps. These medians follow whichever modes still carry the heat, so more scattering can raise them.", "By frequency, in steps of 10 cm⁻¹ from zero, the shares of the heat are 11, 35, 34, 9, 2, 2, 2 and 2%, with 3% above 80. By branch, counted from the lowest at each wavevector, the first 6 carry 26, 18, 13, 8, 7 and 4%, and the other 42 together 24%.", "These are the 8 modes with the largest shares of the heat on this mesh of 441 wavevectors, each with its number of equivalent wavevectors, its frequency, speed and lifetime, and their joint share: branch 1 at q = (1/7, 1/7, 1/3), ×12, 11 cm⁻¹, 2.1 km/s, 11 ps, 2.3%; branch 1 at q = (1/7, 0, 1/3), ×6, 8 cm⁻¹, 2.2 km/s, 17 ps, 2.2%; branch 2 at q = (1/7, 0, 0), ×6, 9 cm⁻¹, 2.1 km/s, 15 ps, 2.1%; branch 3 at q = (1/7, 0, 0), ×6, 15 cm⁻¹, 2.8 km/s, 8.2 ps, 2.1%; branch 2 at q = (1/7, 1/7, 1/3), ×12, 15 cm⁻¹, 2.4 km/s, 7.0 ps, 1.8%; branch 1 at q = (1/7, 0, 0), ×6, 8 cm⁻¹, 1.8 km/s, 14 ps, 1.6%; branch 2 at q = (0, 1/7, 1/3), ×6, 6 cm⁻¹, 0.90 km/s, 70 ps, 1.5%; branch 3 at q = (0, 0, 1/3), ×2, 11 cm⁻¹, 2.2 km/s, 34 ps, 1.5%. The modes nearest Γ also stand for the longer waves that the mesh misses, so their shares, and those of the lowest frequencies, depend on the mesh. The four-phonon rates are sampled at random, so the lifetime and share of a mode that is scattered mostly that way can be far off.", "It would be 16% higher without four-phonon scattering, the same with one isotope of each element, and 1% lower by relaxation times, which treat every collision as resisting the flow. Tunnelling between modes gives 27% of it, or 0.21 W/(m K), which is left out of the shares of the heat above. Our own correction for the longest sound waves, which phono3py's mesh samples poorly, gives 5% of the conductivity. In grains of 100 nm, whose walls scatter every phonon, it is 0.71 W/(m K), or 92% as much. That includes 0.21 W/(m K) of tunnelling, which was calculated again with the walls' scattering added to the modes' widths. Of the heat in those grains, tunnelling aside, half is carried below 22 cm⁻¹ and nine tenths below 50, and the lowest three branches carry 54%. With tunnelling, the conductivity within such a grain is 0.68 W/(m K) along a, 0.68 along b and 0.77 along c. Tunnelling isn't calculated again for the mean values without four-phonon scattering and with one isotope of each element, but is held at 0.21 W/(m K).", "By the fitted force constants, the lowest optical mode at Γ is 16 cm⁻¹, moving the atoms mostly perpendicular to c, with 57% of its kinetic energy on Tl (22% on Tl1 and 19% on Tl3) and 40% on Br (27% on Br2 and 13% on Br1); and the lowest mode of the waves that double the cell, at q = (0, 1/2, 1), is 12 cm⁻¹, with 66% of its kinetic energy on Tl (29% on Tl2 and 27% on Tl1) and 33% on Br (33% on Br2). Under 40 cm⁻¹ the fit can be off by tens of cm⁻¹, and can hide a weak instability. A mode can be low because its atoms are heavy, so these shares needn't show which atom is held most loosely.", "At 300 K its phonons are strongly damped. Heat then also shifts their frequencies, which is left out, and can change the value by a third or more. This cell is nearly made up of copies of a smaller one, whose branches it folds together, so tunnelling's share isn't settled. In our test, on structures that a learned potential relaxed and with its forces, practically pure MgO, Si and AlN in cells of 16 to 64 atoms got 11 to 25% less conductivity than in their own cells, and up to 22% of it counted as tunnelling, against under 1%.", "A separate calculation of its harmonic spectrum, by frozen waves, found no imaginary mode at its own wavevectors."]}, "run_times": {"this_property": ["Drawing of randomly displaced supercells: 2 s on 4 vCPUs (AMD EPYC).", "r²SCAN+rVV10 single point, 88 runs: from 7 s (48 atoms, 2 k-points) to 71 s (80 atoms, 4 k-points) on 16 vCPUs (Intel Xeon), summing to 30 min.", "r²SCAN DFPT permittivity and Born charges with their ground state (16 atoms, 3×3×3 k-mesh, further k-points of its own for the field's response): 50 s on 16 vCPUs (Intel Xeon).", "phono3py and FourPhonon, phonon Boltzmann transport with three-phonon scattering and randomly sampled four-phonon processes, after a fit of force constants to given forces (16 atoms, 441 three-phonon q-points): 2.9 min on 16 vCPUs (AMD EPYC).", "Together these used 9.0 vCPU-hours."]}}